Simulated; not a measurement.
{"formula": "Ag3SnCl2F6", "space_group": "C2/m", "property": "magnetic ground state among collinear orders", "method": {"name": "r²SCAN", "program": "dft", "known_error": "On oxides and halides that come out as metals without a U in our tests, it told rightly whether a magnet has a net moment or is an antiferromagnet in 25 of 44, and gave moments to 32 of 38 that have no magnetic order. Its competing phases and elements may have used any of our builds. Put on one zero, their energies agreed within 0.13 meV per atom in nine of ten, but about one magnetic run in fifty ended in another state."}, "notes": ["The moments are spins alone, and a site's is that within a sphere whose radius is about 0.4 of its atom's shortest bond.", "A label such as Ag1 counts that element's sites, in the structure's order.", "The values with spin–orbit coupling rest on a further run, with no atom moved and the spins started along c. All the others leave it out.", "Without a U, r²SCAN can turn an insulating oxide or halide with moments into a metal.", "r²SCAN can give a metal moments that are too large, or that the real one lacks, and can choose the wrong order."], "caution": "Some of these results are doubtful; see the notes after them.", "values": {"magnetic_order": "antiferromagnetic", "kind_of_order_is_decided_in_this_method": false, "net_moment_μB_per_formula_unit": 0.0, "site_moments_μB": {"Ag1": [0.25, -0.25], "Ag2": [0.13, -0.13], "Cl": [0.1, -0.1]}, "with_spin_orbit": {"sizes_of_spin_moments_μB": {"Ag": {"from": 0.12, "to": 0.24}}}, "without_it_on_the_same_k_points": {"sizes_of_spin_moments_μB": {"Ag": {"from": 0.13, "to": 0.25}}}, "list_of_orders": [{"order": "the ground state's order (spins opposed in all of the Ag1–Ag1 pairs at 4.77 Å, none at 6.68 Å and all at 7.24 Å)", "energy_meV_per_magnetic_atom": -1.6}, {"order": "parallel spins", "energy_meV_per_magnetic_atom": 0}, {"order": "spins opposed in all of the Ag1–Ag1 pairs at 4.77 Å, all at 6.68 Å and half at 7.24 Å", "energy_meV_per_magnetic_atom": 1.5}, {"order": "spins opposed in all of the Ag1–Ag1 pairs at 4.77 Å, none at 6.68 Å and none at 7.24 Å", "energy_meV_per_magnetic_atom": 1.8}]}, "structure": {"cell": {"a": 12.847, "b": 6.675, "c": 4.773, "beta": 88.22}, "sites": [["Ag", "2a", 0, 0, 0], ["Ag", "4f", 0.25, 0.25, 0.5], ["Sn", "2d", 0, 0.5, 0.5], ["Cl", "4i", 0.1794, 0, 0.1734], ["F", "4i", 0.3688, 0, 0.7253], ["F", "8j", 0.0636, 0.2856, 0.7269]], "relaxed_in": "r²SCAN", "starting_structure": "a calculated one from the Alexandria database"}, "ground_state": {"method": "r²SCAN", "program": "dft", "energy_above_hull_meV_per_atom": 0}, "notes_on_the_results": {"notes": ["By their coarse meshes of k-points, the list's energies can be several meV off.", "The magnetic order is undecided, since the lowest states are too close to rank with confidence. One of them has a net moment of 0.9 μB per formula unit, and the values are for another. Spins are parallel out to 3.34 Å, and opposed in all of the Ag1–Ag2 pairs at 4.28 Å and in none at 4.39 Å.", "This is the lowest state found from 11 collinear starts. The list's distances and energies, per Ag, are from rougher runs with fewer k-points, on the structure relaxed from parallel spins. With the full k-points, and relaxed only where that promised a gain, this state lies 0.3 meV per Ag below parallel spins. Relaxing this order promised next to no gain, so its structure is the one to which the parallel start relaxed. The list leaves out further states, from +2.5 up.", "The ground state's Fermi level lies about 0.4 eV below a gap of about 2.2 eV, with 2 holes between them for every 24 atoms."]}}